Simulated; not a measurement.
{"series": "Core levels of the products of the adsorption of MoF6 on the bare nonpolar faces of hexagonal semiconductors", "what_changes": "the compound", "about": "These values are gathered from the members' own records, and the series may have further members that aren't given here. A pair of members is compared in the methods that have both. The methods disagree on it if two put it in opposite orders, each by more than any stated margin, and it's otherwise too close to tell if one is within that margin. Signs are counted likewise. A percentage is null where the mean size is within the margin. Agreement between methods doesn't show that they're right.", "quantities": [{"quantity": "F 1s binding energy from the clean face's vacuum level, in eV", "methods_and_checks": ["Plane-wave PAW DFT in VASP 6.6.1, as the difference of total energies with and without a core hole, corrected on a surface for the hole's periodic images. Each functional takes the same structure, which r²SCAN+rVV10 in our DFT code relaxed, mostly from a learned potential's proposal. Each element's binding energies are tied to one measured line, so the functionals' agreement on their size shows little, and it's their changes between members that test them. The runs have a frozen core, and on our test molecules r²SCAN's 2p shifts of Al, Si, P and S were on average 6 to 7% larger than all-electron PySCF's, by up to 0.6 eV, and some metals' were off by as large a share or more. A small shift whose initial- and final-state parts nearly cancel can be off by a larger one. A member with unlike atoms of an element gives the sort that its note names. Unless the quantity names an element, that atom can be of another element from one member to the next, as the one that binds comes first. Outside metals each face has its own zero, its vacuum level, so a change of binding energy between faces includes that of their potentials, and spectra wouldn't show it as it stands. Members can differ in their site and coverage, and their own records have the known errors."], "members": [{"member": "bare AlN(10-10)", "note": "1s of F in F4Mo, bonded to Mo, and to Al of the surface; the mean of 1 at 690.39 and 2 at 690.68 in r²SCAN; its own record has a doubt; its sort is unchecked against measurements. At least one line's energy was slow to settle, probably as electrons drifted into a level that the hole pulls down, so every functional's value may include some or all of that transfer.", "r²SCAN": 690.58, "HSE06": 690.54, "PBEsol": 690.57}, {"member": "bare wurtzite ZnO(10-10)", "note": "1s of F, bonded to 3 Zn of the surface; its sort is unchecked against measurements", "r²SCAN": 690.33, "HSE06": 690.25, "PBEsol": 690.23}], "agreement": {"margin": 0.1, "all methods": {"on_each_member's_sign": {"agree": 2, "disagree": 0}, "on_each_pair's_order": {"agree": 1, "disagree": 0}}, "HSE06 against r²SCAN": {"on_each_member's_sign": {"agree": 2, "disagree": 0}, "on_each_pair's_order": {"agree": 1, "disagree": 0}, "mean_difference": -0.06, "mean_absolute_difference_as_percent_of_the_mean_size": 0.0, "mean_absolute_difference_in_changes_between_members_as_percent_of_their_mean_size": 16.0}, "PBEsol against r²SCAN": {"on_each_member's_sign": {"agree": 2, "disagree": 0}, "on_each_pair's_order": {"agree": 1, "disagree": 0}, "mean_difference": -0.055, "mean_absolute_difference_as_percent_of_the_mean_size": 0.0, "mean_absolute_difference_in_changes_between_members_as_percent_of_their_mean_size": 36.0}}}, {"quantity": "shift from free MoF6's F bonded to Mo, in eV", "methods_and_checks": ["Plane-wave PAW DFT in VASP 6.6.1, as the difference of total energies with and without a core hole, corrected on a surface for the hole's periodic images. Each functional takes the same structure, which r²SCAN+rVV10 in our DFT code relaxed, mostly from a learned potential's proposal. Each element's binding energies are tied to one measured line, so the functionals' agreement on their size shows little, and it's their changes between members that test them. The runs have a frozen core, and on our test molecules r²SCAN's 2p shifts of Al, Si, P and S were on average 6 to 7% larger than all-electron PySCF's, by up to 0.6 eV, and some metals' were off by as large a share or more. A small shift whose initial- and final-state parts nearly cancel can be off by a larger one. A member with unlike atoms of an element gives the sort that its note names. Unless the quantity names an element, that atom can be of another element from one member to the next, as the one that binds comes first. Outside metals each face has its own zero, its vacuum level, so a change of binding energy between faces includes that of their potentials, and spectra wouldn't show it as it stands. Members can differ in their site and coverage, and their own records have the known errors."], "members": [{"member": "bare AlN(10-10)", "note": "1s of F in F4Mo, bonded to Mo, and to Al of the surface; the mean of 1 at -2.75 and 2 at -2.47 in r²SCAN; counted from free MoF6's F bonded to Mo; its own record has a doubt; its sort is unchecked against measurements. At least one line's energy was slow to settle, probably as electrons drifted into a level that the hole pulls down, so every functional's value may include some or all of that transfer.", "r²SCAN": -2.56, "HSE06": -2.67, "PBEsol": -2.53}, {"member": "bare wurtzite ZnO(10-10)", "note": "1s of F, bonded to 3 Zn of the surface; counted from free MoF6's F bonded to Mo; its sort is unchecked against measurements", "r²SCAN": -2.81, "HSE06": -2.96, "PBEsol": -2.87}], "agreement": {"margin": 0.1, "all methods": {"on_each_member's_sign": {"agree": 2, "disagree": 0}, "on_each_pair's_order": {"agree": 1, "disagree": 0}}, "HSE06 against r²SCAN": {"on_each_member's_sign": {"agree": 2, "disagree": 0}, "on_each_pair's_order": {"agree": 1, "disagree": 0}, "mean_difference": -0.13, "mean_absolute_difference_as_percent_of_the_mean_size": 4.8, "mean_absolute_difference_in_changes_between_members_as_percent_of_their_mean_size": 16.0}, "PBEsol against r²SCAN": {"on_each_member's_sign": {"agree": 2, "disagree": 0}, "on_each_pair's_order": {"agree": 1, "disagree": 0}, "mean_difference": -0.015, "mean_absolute_difference_as_percent_of_the_mean_size": 1.7, "mean_absolute_difference_in_changes_between_members_as_percent_of_their_mean_size": 36.0}}}, {"quantity": "shift from the substrate's own line, of a surface atom that the species has changed, in eV", "methods_and_checks": ["Plane-wave PAW DFT in VASP 6.6.1, as the difference of total energies with and without a core hole, corrected on a surface for the hole's periodic images. Each functional takes the same structure, which r²SCAN+rVV10 in our DFT code relaxed, mostly from a learned potential's proposal. Each element's binding energies are tied to one measured line, so the functionals' agreement on their size shows little, and it's their changes between members that test them. The runs have a frozen core, and on our test molecules r²SCAN's 2p shifts of Al, Si, P and S were on average 6 to 7% larger than all-electron PySCF's, by up to 0.6 eV, and some metals' were off by as large a share or more. A small shift whose initial- and final-state parts nearly cancel can be off by a larger one. A member with unlike atoms of an element gives the sort that its note names. Unless the quantity names an element, that atom can be of another element from one member to the next, as the one that binds comes first. Outside metals each face has its own zero, its vacuum level, so a change of binding energy between faces includes that of their potentials, and spectra wouldn't show it as it stands. Members can differ in their site and coverage, and their own records have the known errors."], "members": [{"member": "bare AlN(10-10)", "note": "2p3/2 of surface Al bonded to 3 N, and to F of the species; the mean of 1 at -0.20 and 4 at 0.57 in r²SCAN; its sort is unchecked against measurements", "r²SCAN": 0.42, "HSE06": 0.45, "PBEsol": 0.4}, {"member": "bare wurtzite ZnO(10-10)", "note": "2p3/2 of surface Zn bonded to 2 O, and to 2 F of the species; its sort is unchecked against measurements", "r²SCAN": 0.94, "HSE06": 1.01, "PBEsol": 0.87}], "agreement": {"margin": 0.1, "all methods": {"on_each_member's_sign": {"agree": 2, "disagree": 0}, "on_each_pair's_order": {"agree": 1, "disagree": 0}}, "HSE06 against r²SCAN": {"on_each_member's_sign": {"agree": 2, "disagree": 0}, "on_each_pair's_order": {"agree": 1, "disagree": 0}, "mean_difference": 0.05, "mean_absolute_difference_as_percent_of_the_mean_size": 7.4, "mean_absolute_difference_in_changes_between_members_as_percent_of_their_mean_size": 7.7}, "PBEsol against r²SCAN": {"on_each_member's_sign": {"agree": 2, "disagree": 0}, "on_each_pair's_order": {"agree": 1, "disagree": 0}, "mean_difference": -0.045, "mean_absolute_difference_as_percent_of_the_mean_size": 6.6, "mean_absolute_difference_in_changes_between_members_as_percent_of_their_mean_size": 9.6}}}]}